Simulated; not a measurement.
{"formula": "Nb2IrPd2", "space_group": "Immm", "property": "electric field gradients and quadrupole couplings", "method": {"name": "r²SCAN", "program": "our DFT code", "known_error": "These runs use's own PAW data, which differ from the ground state's."}, "notes": ["The gradients are for atoms at rest. Vzz is the tensor's principal value of largest size. A coupling is the size of eQVzz/h, for the isotope's tabulated quadrupole moment Q (Stone, IAEA, INDC(NDS)-0833, 2021).", "Spin–orbit coupling is left out, which can move the gradients at and beside Ir. In our tests it moved some heavy elements' by next to nothing, and Bi's in Bi₂Se₃ by over half."], "caution": "Some of these results are doubtful; see the notes after them.", "values": {"sites": {"Nb": {"Vzz_1e21_V_per_m2": -1.45, "asymmetry": 0.97, "isotope": "93Nb", "quadrupole_coupling_size_MHz": 11.2, "highest_NQR_line_MHz": 1.71}, "Ir": {"Vzz_1e21_V_per_m2": 9.22, "asymmetry": 0.94, "Vzz_axis": "along c (towards a neighbouring Pd)", "isotope": "191Ir", "quadrupole_coupling_size_MHz": 182, "highest_NQR_line_MHz": 104}, "Pd": {"Vzz_1e21_V_per_m2": 4.54, "asymmetry": 0.36, "isotope": "105Pd", "quadrupole_coupling_size_MHz": 72.5, "highest_NQR_line_MHz": 21.2}}}, "structure": {"cell": {"a": 2.82, "b": 3.87, "c": 14.401}, "sites": [["Nb", "4i", 0, 0, 0.3969], ["Ir", "2a", 0, 0, 0], ["Pd", "4i", 0, 0, 0.2001]], "relaxed_in": "r²SCAN", "starting_structure": "a calculated one from the Alexandria database"}, "ground_state": {"method": "r²SCAN", "program": "our DFT code", "energy_above_hull_meV_per_atom": 39, "magnetic_order": "none"}, "notes_on_the_results": {"notes": ["By Löwdin's projections in our DFT code, Ir's d orbitals hold 7.90 electrons, and dxy + dx²−y² − (dxz + dyz)/2 − dz² is 0.00, with z along the axis of Vzz. These counts move charge from anions to cations, so they compare only between sites with like neighbours, and to about 0.03 electron. A positive imbalance makes Vzz more positive, but uneven p orbitals, which aren't counted, often outweigh it.", "The gradient at Pd is what is left of large parts that cancel. In our repeats of gradients over 0.3 × 10²¹ V/m² that passed our other checks, our DFT code's and VASP's sizes differed by over a quarter at 3 of 36 sites of Pd.", "The gradient at Ir is less sure than the known error says.", "At Nb and Pd, a coarser mesh of k-points may change the gradient by up to a quarter, or by 0.04 × 10²¹ V/m² where it is small.", "Where the asymmetry is near 1, Vzz's sign and axis say little."]}, "run_times": {"this_property": ["Our DFT code, r²SCAN single point with electric field gradients (5 atoms, 5,145 k-points): 2.4 min on 4 vCPUs (Intel Xeon).", "Our DFT code, r²SCAN single point with electric field gradients on a coarser k-mesh as a check (5 atoms, 2,688 k-points): 21 s on 4 vCPUs (Intel Xeon).", "Our DFT code, r²SCAN single point (5 atoms, 1,280 k-points): 21 s on 4 vCPUs (AMD EPYC).", "Together these used 12 vCPU-minutes."]}}